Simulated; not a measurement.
{"conductor": "Mo (bcc)", "grain_boundary": "asymmetric 40.5° boundary (5 -14 3)/(-5 -13 6) (Σ23)", "guest": "O", "series": ["One O atom in each repeat of the asymmetric 40.5° boundary (5 -14 3)/(-5 -13 6) (Σ23) of Mo (bcc)"], "method_of_the_energies": "Plane-wave PAW DFT in our DFT code, at 0 K, without vibrations or spin–orbit coupling. The periodic cell has 288 atoms, and two boundaries about 15 Å apart, which an inversion makes alike. r²SCAN relaxed its atoms (to 0.015 eV/Å, on a coarser mesh, and without the program's test for saddles) and its third vector. The energies are single points on a mesh of 14 k-points in the whole zone, in a single layer along the normal, with a Gaussian smearing of 0.15 eV extrapolated to none, and with the search for lower electronic states on. Those in PBEsol and RPBE are on r²SCAN's structures, scaled evenly to each method's own bulk volume. The plane waves fade out smoothly around 540 eV in r²SCAN, 510 eV in PBEsol and 510 eV in RPBE. The segregation energy is the cost of moving the guest to the boundary from the perfect crystal, so a negative one favours the boundary. In the perfect crystal the guest has the lowest of 3 forms that r²SCAN relaxed, in holes that a learned potential proposed or in an atom's place. That cell is fixed, and has 144 sites and 64 k-points. Any of the host's atoms that are gained or lost count at the bulk's energy. The clean boundary has the same cutoffs and k-points.", "method_of_the_resistance": "Landauer transmission at zero bias between two semi-infinite perfect crystals, from plane-wave PAW DFT in our DFT code, in r²SCAN, PBEsol and LAK (the meta-GGA of Lebeda, Aschebrock and Kümmel), all on one structure. The junction's potential comes from a slab of 433 atoms, with about 15 Å or more of each crystal, k-points that span 38 Å or more, a Gaussian smearing of 0.1 eV and no search for lower electronic states. Each crystal's potential comes from a bulk run of its own. The plane waves fade out smoothly around 540 eV in r²SCAN, 510 eV in PBEsol and 570 eV in LAK. The conductance per area, G, is averaged over the electrons' energies at 300 K, with the atoms at rest, and is summed over 42 inequivalent k-points in r²SCAN, on a fixed mesh of 10×8. With G₁ and G₂ the perfect crystals' ballistic conductances, the specific resistance is 1/G − (1/G₁ + 1/G₂)/2, a formula that takes the arriving electrons' directions to be randomised. 1 fΩ m² is 10⁻¹⁵ Ω m². The junction is one boundary of the periodic cell, cut midway to the next on each side, and not relaxed again. The program's second, refined self-consistent run was left out.", "structure_found_by": "The clean boundary is the lowest that r²SCAN relaxed after a search on learned potentials. The learned potential PET-MAD relaxed one O atom in each of 262 of the boundary's holes, which gave 86 unlike sites that lie within 4 Å of its plane and beside a disturbed atom. This series takes that potential's three lowest, and others spread evenly over its ranks. This one was number 45 from the lowest, and r²SCAN relaxed it, with no annealing. The guests repeat with the cell.", "tests": "For three lone O and C atoms at such boundaries in Ru and Cu, finer meshes at the boundary changed the segregation energy by at most 0.025 eV (2.5%). A finer sum over k-points, with 15 Å of each crystal in place of 11, changed the added resistance by at most 3% of itself. Thicker grains weren't tested with a guest. Without one, grains about 1.7 times as thick changed the resistance by 7% in MoSi2, by 4% in Cu and by under 2% in seven other conductors. On 15 ordered grain boundaries in 11 conductors, 25 Å of each crystal in the slab changed the resistance by at most 0.5%. As a second code, SIESTA with TBtrans repeated 21 of our smaller general boundaries and faults in PBEsol, on the same structures and by the same formula. Of those, 9 had guests, and all were drawn at random. Our DFT code's whole resistance differed from SIESTA's by a median 0.9%, and by at most 19%.", "lab_check": "We found no usable measurement of what a known amount of an impurity adds to a boundary's resistance. On elemental metals' clean boundaries this method missed its lab check, as in earlier studies, since real polycrystals resisted up to several times as much. These energies haven't been compared with measurements.", "geometry": {"chosen": "At random, from the boundaries with unlike planes on the two sides that fit a small periodic cell, are turned by over 15° and lie over 10° from a symmetric one, leaving out those near Σ3 to Σ11. It stands for a general boundary, but isn't a draw from a real film's.", "lower grain": {"plane": "(5 -14 3)", "along_x": "[-1 -1 -3]"}, "upper grain": {"plane": "(-5 -13 6)", "along_x": "[-1 -1 -3]"}, "disorientation_deg": 40.5, "that_smallest_equivalent_rotation's_axis_from_the_boundary's_normal_deg": 90, "sigma": 23, "largest_strain_of_either_grain_in_the_plane_percent": 0.0, "r²SCAN_lattice_constants_A": [3.151, 3.151, 3.151]}, "guests_per_nm2": 0.66, "segregation_energy_eV": {"r²SCAN": -1.67, "PBEsol": -1.65, "RPBE": -1.65}, "resistance": {"r²SCAN": {"specific_resistance_fOhm_m2": 0.96, "conductance_per_fOhm_m2": 0.5614, "perfect_crystal's_ballistic_conductance_per_fOhm_m2": {"lower grain": 1.23, "upper grain": 1.21}, "percent_of_channels_reflected": {"lower grain": 54.3, "upper grain": 53.6}, "percent_that_must_reflect_for_want_of_a_channel_at_the_same_wavevector_of_this_cell": {"lower grain": 4.0, "upper grain": 3.0}, "change_in_the_resistance_on_every_other_k_point_percent": 1.3}, "PBEsol": {"specific_resistance_fOhm_m2": 0.919, "conductance_per_fOhm_m2": 0.5831, "perfect_crystal's_ballistic_conductance_per_fOhm_m2": {"lower grain": 1.26, "upper grain": 1.25}, "percent_of_channels_reflected": {"lower grain": 53.8, "upper grain": 53.3}, "percent_that_must_reflect_for_want_of_a_channel_at_the_same_wavevector_of_this_cell": {"lower grain": 4.0, "upper grain": 3.0}, "change_in_the_resistance_on_every_other_k_point_percent": 0.5}, "LAK": {"specific_resistance_fOhm_m2": 1.01, "conductance_per_fOhm_m2": 0.5356, "perfect_crystal's_ballistic_conductance_per_fOhm_m2": {"lower grain": 1.18, "upper grain": 1.16}, "percent_of_channels_reflected": {"lower grain": 54.7, "upper grain": 53.9}, "percent_that_must_reflect_for_want_of_a_channel_at_the_same_wavevector_of_this_cell": {"lower grain": 4.0, "upper grain": 3.0}, "change_in_the_resistance_on_every_other_k_point_percent": 1.2}}, "its_range_across_methods_as_percent_of_their_mean": 9.9, "resistivity_that_one_such_boundary_across_a_line_every_10_nm_would_add_uOhm_cm": {"r²SCAN": 9.6, "PBEsol": 9.19, "LAK": 10.1}, "the_clean_boundary": {"r²SCAN_energy_J_m2": 2.13, "specific_resistance_fOhm_m2": {"r²SCAN": 0.928, "PBEsol": 0.891, "LAK": 0.975}}, "added_resistance": {"fOhm_m2": {"r²SCAN": 0.033, "PBEsol": 0.027, "LAK": 0.039}, "as_percent_of_the_clean": {"r²SCAN": 3.5, "PBEsol": 3.1, "LAK": 4.0}, "agreement": "Every method has the resistance rise.", "fOhm_m2_on_every_other_k_point": {"r²SCAN": 0.035, "PBEsol": 0.029, "LAK": 0.041}}, "the_boundary": {"about": "In r²SCAN, against the perfect crystal with as many atoms. An atom is disturbed if its dozen or so nearest neighbours lie, as a root mean square, over 0.27 Å from their places on either side. Those counts, the distances and the holes are of the host's atoms alone. A guest's neighbours reach to 1.25 times its shortest bond to another element, allowing for the atoms' sizes.", "guests": [{"height_over_the_boundary's_plane_A": -0.9, "neighbours_A": [["Mo", 1.96], ["Mo", 1.97], ["Mo", 1.99], ["Mo", 2.1]], "Voronoi_volume_A3": 12.2, "Bader_charge_e": -1.21}], "the_guest_in_the_bulk": {"sort": "an added atom", "neighbours_A": [["Mo", 1.94], ["Mo", 1.94], ["Mo", 2.12], ["Mo", 2.2], ["Mo", 2.28], ["Mo", 2.42]], "Voronoi_volume_A3": 9.8, "Bader_charge_e": -1.28}, "farthest_that_a_host_atom_moved_A": 0.61, "with_the_guests": {"repeat's_area_A2": 150.6, "excess_volume_A3_per_A2": 0.29, "disturbed_atoms_per_nm2": 34.5, "thickness_of_their_layer_A": 6.0, "change_in_pairs_within_3.8_A_per_nm2": {"Mo–Mo": -12.0}, "shortest_distances_A": {"Mo–Mo": {"here": 2.42, "in_the_bulk": 2.73}}, "roomiest_hole's_distance_to_its_atoms_A": {"here": 2.33, "in_the_bulk": 1.76}}, "clean": {"repeat's_area_A2": 150.6, "excess_volume_A3_per_A2": 0.23, "disturbed_atoms_per_nm2": 34.5, "thickness_of_their_layer_A": 5.6, "change_in_pairs_within_3.8_A_per_nm2": {"Mo–Mo": -10.6}, "shortest_distances_A": {"Mo–Mo": {"here": 2.42, "in_the_bulk": 2.73}}, "roomiest_hole's_distance_to_its_atoms_A": {"here": 2.12, "in_the_bulk": 1.76}}}, "structure": {"repeat_in_the_plane_A": [[10.4499, 0.0, 0.0], [0.95, 14.4074, 0.0]], "lower_crystal": {"fills_the_heights_below_A": 0.0, "vectors_A": [[-5.225, 0.0, 0.0], [-0.95, -14.4074, 0.0], [0.475, -5.1992, 0.2078]], "atoms_A": [["Mo", 5.462, 9.803, -0.104]]}, "atoms_between_A": [["Mo", 5.933, 4.609, 0.08], ["Mo", 0.71, 4.609, 0.081], ["Mo", 7.367, 13.812, 0.33], ["Mo", 2.143, 13.807, 0.331], ["Mo", 2.614, 8.614, 0.519], ["Mo", 7.833, 8.615, 0.531], ["Mo", 3.091, 3.412, 0.712], ["Mo", 8.313, 3.417, 0.714], ["Mo", 4.514, 12.621, 0.951], ["Mo", 9.736, 12.618, 0.953], ["Mo", 10.209, 7.424, 1.147], ["Mo", 4.992, 7.421, 1.147], ["Mo", 0.237, 2.228, 1.332], ["Mo", 5.464, 2.23, 1.333], ["Mo", 1.663, 11.429, 1.581], ["Mo", 6.887, 11.427, 1.591], ["Mo", 2.133, 6.231, 1.759], ["Mo", 7.358, 6.237, 1.77], ["Mo", 2.62, 1.031, 1.965], ["Mo", 7.846, 1.029, 1.966], ["Mo", 9.258, 10.244, 2.198], ["Mo", 4.038, 10.238, 2.202], ["Mo", 4.515, 5.049, 2.385], ["Mo", 9.73, 5.046, 2.389], ["Mo", 11.162, 14.25, 2.589], ["Mo", 5.939, 14.248, 2.59], ["Mo", 1.188, 9.049, 2.813], ["Mo", 6.419, 9.053, 2.843], ["Mo", 1.655, 3.857, 2.974], ["Mo", 6.88, 3.858, 2.983], ["Mo", 3.103, 13.049, 3.264], ["Mo", 8.322, 13.049, 3.265], ["Mo", 3.564, 7.862, 3.402], ["Mo", 8.765, 7.87, 3.422], ["Mo", 4.048, 2.659, 3.602], ["Mo", 9.269, 2.668, 3.608], ["Mo", 10.667, 11.865, 3.861], ["Mo", 5.443, 11.868, 3.868], ["Mo", 0.713, 6.656, 4.035], ["Mo", 5.947, 6.672, 4.068], ["Mo", 1.201, 1.48, 4.222], ["Mo", 6.43, 1.479, 4.226], ["Mo", 2.623, 10.693, 4.468], ["Mo", 7.835, 10.681, 4.51], ["Mo", 3.065, 5.47, 4.657], ["Mo", 8.289, 5.488, 4.682], ["Mo", 8.822, 0.262, 4.873], ["Mo", 3.593, 0.271, 4.877], ["Mo", 10.142, 9.506, 5.062], ["Mo", 4.979, 9.513, 5.128], ["Mo", 5.463, 4.286, 5.298], ["Mo", 10.683, 4.281, 5.304], ["Mo", 1.672, 13.508, 5.451], ["Mo", 6.888, 13.504, 5.465], ["Mo", 2.111, 8.237, 5.632], ["Mo", 2.618, 3.123, 5.791], ["Mo", 7.85, 3.123, 5.804], ["Mo", 7.328, 8.294, 5.815], ["Mo", 9.737, 7.093, 6.208], ["Mo", 4.503, 7.097, 6.223], ["Mo", 9.221, 12.376, 6.36], ["Mo", 3.964, 12.373, 6.387], ["Mo", 4.965, 1.897, 6.489], ["Mo", 10.186, 1.89, 6.497], ["Mo", 1.051, 11.084, 6.694], ["Mo", 6.306, 11.177, 6.725], ["Mo", 1.568, 5.879, 7.106], ["Mo", 6.796, 5.935, 7.126], ["Mo", 7.454, 0.823, 7.135], ["Mo", 2.21, 0.833, 7.148], ["O", 1.823, 9.232, 7.312], ["Mo", 3.699, 9.898, 7.391], ["Mo", 8.811, 9.907, 7.412], ["Mo", 3.877, 4.609, 7.583], ["Mo", 9.081, 4.625, 7.612], ["Mo", 11.22, 13.878, 7.784], ["Mo", 5.985, 13.973, 7.812], ["Mo", 1.414, 3.239, 8.031], ["Mo", 6.639, 3.219, 8.037], ["Mo", 6.036, 9.037, 8.3], ["Mo", 4.282, 6.989, 8.694], ["Mo", 9.553, 7.04, 8.697], ["Mo", 11.029, 9.265, 8.823], ["Mo", 7.471, 11.693, 8.958], ["Mo", 2.217, 11.732, 9.0], ["Mo", 9.245, 1.977, 9.196], ["Mo", 4.006, 1.978, 9.211], ["Mo", 8.76, 13.942, 9.227], ["Mo", 3.521, 13.923, 9.23], ["Mo", 5.401, 4.439, 9.719], ["Mo", 10.614, 4.436, 9.72], ["Mo", 1.64, 6.606, 9.82], ["Mo", 6.838, 6.638, 9.838], ["Mo", 4.6, 11.197, 9.952], ["Mo", 8.248, 8.909, 10.014], ["Mo", 3.097, 8.9, 10.038], ["Mo", 9.783, 11.209, 10.067], ["Mo", 1.163, 1.5, 10.405], ["Mo", 6.39, 1.503, 10.41], ["Mo", 5.957, 13.543, 10.409], ["Mo", 11.174, 13.561, 10.427], ["Mo", 2.608, 3.793, 10.721], ["Mo", 7.828, 3.789, 10.721], ["Mo", 9.201, 6.111, 11.096], ["Mo", 3.985, 6.102, 11.112], ["Mo", 5.426, 8.433, 11.215], ["Mo", 10.658, 8.421, 11.271], ["Mo", 6.888, 10.708, 11.36], ["Mo", 1.676, 10.722, 11.396], ["Mo", 8.319, 13.064, 11.63], ["Mo", 3.102, 13.053, 11.633], ["Mo", 3.556, 0.989, 11.76], ["Mo", 8.779, 0.995, 11.764], ["Mo", 4.97, 3.266, 12.053], ["Mo", 10.196, 3.27, 12.054], ["Mo", 6.397, 5.616, 12.306], ["Mo", 1.171, 5.611, 12.307], ["Mo", 7.815, 7.924, 12.497], ["Mo", 2.597, 7.921, 12.497], ["Mo", 4.042, 10.255, 12.635], ["Mo", 9.256, 10.251, 12.637], ["Mo", 5.453, 12.548, 12.81], ["Mo", 10.684, 12.562, 12.832], ["Mo", 5.942, 0.484, 13.03], ["Mo", 0.717, 0.486, 13.038], ["Mo", 2.117, 2.774, 13.231], ["Mo", 7.34, 2.775, 13.233], ["Mo", 8.763, 5.082, 13.516], ["Mo", 3.542, 5.083, 13.518], ["Mo", 4.968, 7.423, 13.727], ["Mo", 10.185, 7.418, 13.729], ["Mo", 6.403, 9.738, 13.892], ["Mo", 1.178, 9.739, 13.905], ["Mo", 7.834, 12.063, 14.074], ["Mo", 2.614, 12.063, 14.085], ["Mo", 3.096, -0.009, 14.296], ["Mo", 8.318, -0.005, 14.301], ["Mo", 9.724, 2.281, 14.519], ["Mo", 4.498, 2.279, 14.522], ["Mo", 0.696, 4.587, 14.76], ["Mo", 5.922, 4.592, 14.765], ["Mo", 2.124, 6.909, 14.971], ["Mo", 7.34, 6.911, 14.972], ["Mo", 3.555, 9.236, 15.139], ["Mo", 8.769, 9.233, 15.153]], "upper_crystal": {"fills_the_heights_above_A": 15.25, "vectors_A": [[-5.225, 0.0, 0.0], [-0.95, -14.4074, 0.0], [1.425, 2.3177, 0.2078]], "atoms_A": [["Mo", 8.775, 9.235, 15.146]]}}, "run_times": ["relaxations of the guest in the boundary's holes, on the learned potential PET-MAD (288 atoms): 1,508 s on 32 vCPUs (AMD EPYC).", "r²SCAN relaxation of the boundary with its guest, in our DFT code (288 atoms): 22 s on one H200.", "r²SCAN single points of the grains' perfect crystals, in our DFT code, 2 runs (1 atoms): 8 to 12 s each on one H200.", "r²SCAN relaxation of the clean boundary, in our DFT code (286 atoms): 16 s on one H200.", "relaxations of the guest in the perfect crystal's holes, on the learned potential PET-MAD (145 atoms): 72 s on 32 vCPUs (AMD EPYC).", "r²SCAN relaxation of the guest in the perfect crystal, in our DFT code, 3 runs (144 to 145 atoms): 22 to 33 s each on one H200.", "r²SCAN single point of the perfect supercell, in our DFT code, 2 runs (144 atoms): 8 to 79 s each on one H200.", "r²SCAN single point of the guest in the perfect crystal, in our DFT code (145 atoms): 90 s on one H200.", "PBEsol relaxation of the bulk, in our DFT code (1 atoms): 7 s on 16 vCPUs (AMD EPYC).", "PBEsol single point of the guest in the perfect crystal, in our DFT code (145 atoms): 57 s on one H200.", "PBEsol single point of the perfect supercell, in our DFT code (144 atoms): 38 s on one H200.", "RPBE relaxation of the bulk, in our DFT code (1 atoms): 9 s on 16 vCPUs (AMD EPYC).", "RPBE single point of the guest in the perfect crystal, in our DFT code (145 atoms): 58 s on one H200.", "RPBE single point of the perfect supercell, in our DFT code (144 atoms): 38 s on one H200.", "r²SCAN single point of the bicrystal with its guests, in our DFT code (288 atoms): 187 s on one H200.", "PBEsol single point of the bicrystal with its guests, in our DFT code (288 atoms): 84 s on one H200.", "PBEsol single points of the grains' perfect crystals, in our DFT code (1 atoms): 18 s on one H200.", "RPBE single point of the bicrystal with its guests, in our DFT code (288 atoms): 84 s on one H200.", "RPBE single points of the grains' perfect crystals, in our DFT code (1 atoms): 10 s on one H200.", "r²SCAN single point of the bicrystal, in our DFT code (286 atoms): 163 s on one H200.", "PBEsol single point of the bicrystal, in our DFT code (286 atoms): 86 s on one H200.", "RPBE single point of the bicrystal, in our DFT code (286 atoms): 91 s on one H200.", "r²SCAN transmission in our DFT code, 2 runs (432 to 433 atoms): 546 to 554 s each on one H200.", "PBEsol transmission in our DFT code, 2 runs (432 to 433 atoms): 501 to 567 s each on one H200.", "LAK transmission in our DFT code, 2 runs (432 to 433 atoms): 595 to 610 s each on one H200.", "r²SCAN relaxation of the boundary with its guests taken out again, in our DFT code (286 atoms): 27 s on one H200."]}